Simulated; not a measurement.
{"formula": "Y6Rh2Au", "space_group": "Immm", "property": "Bader charges", "method": {"name": "r²SCAN, with Bader's analysis of the density", "program": "our DFT code", "known_error": "In our tests on over 100 crystals, our DFT code's and VASP's mean charges of an element differed by 0.01 e in the median, and by about 0.3 e at most, in perchlorates, where our DFT code's match a calculation with all the electrons."}, "notes": ["Sites are numbered by element in the order of the structure's list, and are given only where an element's atoms differ by 0.05 e or more.", "A Bader charge is not an oxidation state: in a salt it's usually smaller, and in an alloy it also counts how the atoms share the space.", "Our own script averages the atoms' charges, and gives any maximum of the density on a bond between two like atoms of a non-metal or metalloid to those atoms.", "Electrons between the atoms, as in an electride, count as an atom's unless the density has a maximum there.", "The values leave out spin–orbit coupling."], "caution": "The crystal's structure or ground state is in some doubt; see the notes after the results.", "values": {"mean_charges_e": {"Y": 1.2, "Rh": -2.26, "Au": -2.68}, "charges_of_unlike_sites_e": {"Y1": 0.95, "Y2": 1.31, "Y3": 1.34, "Rh1": -2.18, "Rh2": -2.33, "Au1": -2.9, "Au2": -2.46}, "mean_basin_volumes_Å3": {"Y": 20.7, "Rh": 30.7, "Au": 41.6}}, "structure": {"cell": {"a": 9.333, "b": 9.607, "c": 10.144}, "sites": [["Y", "8l", 0, 0.3091, 0.2414], ["Y", "8m", 0.1914, 0, 0.1691], ["Y", "8n", 0.28, 0.3223, 0], ["Rh", "4g", 0, 0.1651, 0], ["Rh", "4i", 0, 0, 0.3709], ["Au", "2b", 0, 0.5, 0.5], ["Au", "2d", 0.5, 0, 0.5]], "relaxed_in": "r²SCAN", "starting_structure": "a calculated one from the Alexandria database"}, "ground_state": {"method": "r²SCAN", "program": "our DFT code", "energy_above_hull_meV_per_atom": 48, "magnetic_order": "ferromagnetic", "kind_of_order_is_decided_in_this_method": false}, "notes_on_the_results": {"notes": ["The remaining notes are on the crystal's structure and ground state.", "DFT often gives a metal weak moments that the real one lacks, so this one's may not be real."]}, "run_times": {"this_property": ["Our DFT code, r²SCAN single point with Bader charges (18 atoms, 192 k-points, spin-polarised): 57 s on 16 vCPUs (AMD EPYC)."]}}